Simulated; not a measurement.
{"formula": "Y2FeSi4", "space_group": "Amm2", "property": "plasma frequency and Fermi velocity", "method": {"name": "r²SCAN", "program": "The DFT code and BoltzTraP2 26.3.1", "known_error": "In our tests on 28 metals, its plasma frequencies missed the measured ones by 13% in the median and were mostly too high, most of all in the magnets Fe and FeSn, at 1.7 and 2.6 times the measured."}, "notes": ["BoltzTraP2 interpolated the bands from 359 irreducible k-points. The sums over the Fermi surface are at 300 K, without spin–orbit coupling. The plasma frequency is Drude's, unscreened. All electrons are taken to have one mean free path λ, which isn't calculated. Correlations that make electrons heavier are left out.", "These are the figures of the magnetic order that is given, and can change much with that order.", "The remaining notes are on the crystal's structure and ground state.", "r²SCAN puts the magnetic metals Cr, Fe and Co too low in energy beside many of their compounds, so one that has been made can seem unstable, most of all where that element is among its competing phases.", "r²SCAN can give a metal moments that are too large, or that the real one lacks, and can choose the wrong order."], "values": {"plasma_frequency_eV": 2.06, "rms_fermi_velocity_1e5_m_per_s": 2.64, "resistivity_times_mean_free_path_1e-16_ohm_m2": 33.6, "lowest_plasma_frequency_eV": 1.61, "highest_plasma_frequency_eV": 2.45, "resistivity_times_mean_free_path_along_best_axis_1e-16_ohm_m2": 24.1, "resistivity_times_mean_free_path_along_worst_axis_1e-16_ohm_m2": 50.2}, "structure": {"cell": {"a": 3.947, "b": 4.1, "c": 15.674}, "sites": [["Y", "2a", 0, 0, 0], ["Y", "2b", 0.5, 0, 0.2084], ["Fe", "2a", 0, 0, 0.7963], ["Si", "2a", 0, 0, 0.358], ["Si", "2a", 0, 0, 0.6502], ["Si", "2b", 0.5, 0, 0.5561], ["Si", "2b", 0.5, 0, 0.8613]], "relaxed_in": "r²SCAN", "starting_structure": "a calculated one from the Alexandria database"}, "ground_state": {"method": "r²SCAN", "program": "dft", "energy_above_hull_meV_per_atom": 71, "magnetic_order": "antiferromagnetic"}, "notes_on_the_results": {"notes": ["The plasma frequency is 2.45 eV along b, 2.02 along a and 1.61 along c, with a root mean square of 2.06. On their own k-mesh, these sums have 0.42 states per eV and atom at the Fermi level.", "The resistivity times λ is 24.1 × 10⁻¹⁶ Ω m² along b, 35.9 along a and 50.2 along c, with a harmonic mean of 33.6."]}, "run_times": {"this_property": ["r²SCAN single point with band energies, 5 runs (14 atoms, 384 k-points, spin-polarised): from 46 s (bands at 60 k-points) to 95 s (bands at 320 k-points) on 16 vCPUs (AMD EPYC), summing to 6.0 min.", "BoltzTraP2, band interpolation and Boltzmann transport, 3 runs (14 atoms, 12 bands): from 3 s (60 irreducible k-points) to 4 s (359 irreducible k-points) on 4 vCPUs (AMD EPYC), summing to 10 s.", "Together these used 96 vCPU-minutes."]}}